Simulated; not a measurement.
{"formula": "Rb2BaZn2O4", "space_group": "C2/m", "property": "spin–orbit splittings at the band edges", "method": {"name": "r²SCAN with spin–orbit coupling", "program": "dft", "known_error": "In our tests on 11 semiconductors with no atom heavier than tellurium, r²SCAN's split-off energies were typically 5% under the measured ones (in Carrier and Wei, arXiv:cond-mat/0403409), while its gaps are usually too narrow, and its spin splittings have had only one test against measurement (Sakano et al., arXiv:1205.3005)."}, "notes": ["The bands, and so the gap, were made self-consistent with spin–orbit coupling, with no atom moved.", "The crystal has an inversion, which with time reversal keeps every level twofold, so no band's spins are split.", "Coordinates of k are in the reciprocal axes of the conventional cell.", "The remaining notes are on the crystal's structure and ground state.", "The gap of an oxide of Zn, Cd, In or tetravalent Sn in r²SCAN is often half the real one."], "values": {"r²SCAN_gap_without_the_coupling_eV": 2.29, "r²SCAN_gap_with_the_coupling_eV": 2.28, "valence_top_at": "zone-boundary point k = (0.5, 0.5, 0)", "conduction_bottom_at": "Γ", "valence_spin_splitting_meV": 0, "valence_spin_splitting_coefficient_α_eV_Å": 0, "conduction_spin_splitting_meV": 0, "conduction_spin_splitting_coefficient_α_eV_Å": 0}, "structure": {"cell": {"a": 12.771, "b": 3.766, "c": 9.623, "beta": 132.02}, "sites": [["Rb", "4i", 0.1572, 0, 0.7603], ["Ba", "2a", 0, 0, 0], ["Zn", "4i", 0.357, 0, 0.6286], ["O", "4i", 0.2316, 0, 0.3623], ["O", "4i", 0.4525, 0, 0.1482]], "relaxed_in": "r²SCAN", "starting_structure": "a calculated one from the Alexandria database"}, "ground_state": {"method": "r²SCAN", "program": "dft", "energy_above_hull_meV_per_atom": 41, "magnetic_order": "none"}, "notes_on_the_results": {"notes": ["Without the coupling, neither edge is a threefold level that lies clear of the other bands, so no split-off energy is given."]}, "run_times": {"this_property": ["r²SCAN+SOC single point with band energies (9 atoms, 48 k-points, with a search for the band edges over many further k-points): 9 s on 16 vCPUs (Intel Xeon)."]}}